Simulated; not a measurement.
{"formula": "BeIBr", "space_group": "Ima2", "property": "orbital make-up of the electronic states", "method": {"name": "r²SCAN+rVV10, with Löwdin's projections of the states", "program": "our DFT code", "known_error": "In our tests on 61 crystals, our DFT code and VASP agreed within 0.05 eV on a centre and 1 point on a share nine times in ten, but another choice of orbitals often changes a share by 10 to 60% of itself, and typically moves a centre by 0.1 eV, or by 0.3 for an early metal's d and 0.7 for a metal's p."}, "notes": ["Our DFT code projects the states on free atoms' orbitals, made orthogonal by Löwdin's method, and our own script averages over energy, so counts and shares are approximate.", "A shell's centre is the mean energy of the middle 80% of its filled states, over all its element's atoms, and its marks are the means around their 10% and 90% points. Its count includes its share of the bonds, so a formally empty shell has one too.", "Energies are from the valence-band top, and states are counted down to −17 eV. A shell may have gaps between its marks, so its centre is a mean and needn't be a level. Weight in a distant band can pull a mark far out, and the centre too.", "The shares of the highest filled and the lowest empty state are means over any states that are degenerate with them. Those within 0.3 eV can differ, since a flatter band nearby can outweigh that state.", "These states are calculated without spin–orbit coupling, which would split Br 4p and I 5p.", "The remaining notes are on the crystal's structure and ground state.", "The gap of a halide in r²SCAN+rVV10 is typically 25 to 35% too narrow, by our tests.", "With spin–orbit coupling a gap in r²SCAN+rVV10 is usually too narrow, so it needn't be nearer the real one than the gap without."], "caution": "Some of these results are doubtful; see the notes after them.", "values": {"filled_shells": {"I 5p": {"electrons_per_atom": 5.1, "centre_eV": -1.34, "lower_mark_eV": -3.5, "upper_mark_eV": -0.2}, "Br 4p": {"electrons_per_atom": 5.2, "centre_eV": -2.47, "lower_mark_eV": -4.3, "upper_mark_eV": -0.9}}, "shares_within_0.3_eV_of_the_valence_band_top_percent": {"I 5p": 85, "Br 4p": 13, "the rest": 2}, "shares_within_0.3_eV_of_the_conduction_band_bottom_percent": {"I 5p": 10, "Br 4p": 5, "the rest": 85}, "shares_of_the_highest_filled_state_percent": {"I 5p": 82, "Br 4p": 16, "the rest": 2}, "shares_of_the_lowest_empty_state_percent": {"I 5p": 10, "Br 4p": 5, "the rest": 85}}, "structure": {"cell": {"a": 5.705, "b": 11.226, "c": 5.799}, "sites": [["Be", "4a", 0, 0, 0], ["I", "4b", 0.25, 0.1246, 0.2348], ["Br", "4b", 0.25, 0.6028, 0.2932]], "relaxed_in": "r²SCAN+rVV10", "starting_structure": "a calculated one from the Open Quantum Materials Database"}, "ground_state": {"method": "r²SCAN+rVV10", "program": "our DFT code", "energy_above_hull_meV_per_atom": 17, "magnetic_order": "none"}, "notes_on_the_results": {"notes": ["The rest of the states lies in shells that aren't named, such as most elements' outer s, or in no orbital, as between the atoms. At the conduction-band bottom it is so large that the named shells are a poor description."]}, "run_times": {"this_property": ["Our DFT code, r²SCAN+rVV10 single point with density of states (6 atoms, 5×5×5 k-mesh, 11×11×11 k-mesh for the density of states): 10 s on 16 vCPUs (AMD EPYC)."]}}